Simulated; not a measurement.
{"formula": "Ba2Cu", "space_group": "I4/mmm", "property": "plasma frequency and Fermi velocity", "method": {"name": "r²SCAN+rVV10", "program": "The DFT code and BoltzTraP2 26.3.1", "known_error": "In our tests on 28 metals, its plasma frequencies missed the measured ones by 13% in the median and were mostly too high, most of all in the magnets Fe and FeSn, at 1.7 and 2.6 times the measured."}, "notes": ["BoltzTraP2 interpolated the bands from 525 irreducible k-points. The sums over the Fermi surface are at 300 K, without spin–orbit coupling. The plasma frequency is Drude's, unscreened. All electrons are taken to have one mean free path λ, which isn't calculated. Correlations that make electrons heavier are left out."], "caution": "The crystal's structure or ground state is in some doubt; see the notes after the results.", "structure": {"cell": {"a": 3.957, "c": 14.941}, "sites": [["Ba", "4e", 0, 0, 0.377], ["Cu", "2a", 0, 0, 0]], "relaxed_in": "r²SCAN+rVV10", "starting_structure": "a calculated one from the Alexandria database"}, "values": {"plasma_frequency_eV": 3.37, "rms_fermi_velocity_1e5_m_per_s": 4.83, "resistivity_times_mean_free_path_1e-16_ohm_m2": 21.2, "lowest_plasma_frequency_eV": 3.06, "highest_plasma_frequency_eV": 3.52, "resistivity_times_mean_free_path_along_best_axis_1e-16_ohm_m2": 18.7, "resistivity_times_mean_free_path_along_worst_axis_1e-16_ohm_m2": 28.7}, "ground_state": {"method": "r²SCAN+rVV10", "program": "dft", "energy_above_hull_meV_per_atom": 54, "magnetic_order": "none"}, "notes_on_the_results": {"notes": ["The plasma frequency is 3.52 eV in the ab plane and 3.06 along c, with a root mean square of 3.37. On their own k-mesh, these sums have 0.73 states per eV and atom at the Fermi level.", "The resistivity times λ is 18.7 × 10⁻¹⁶ Ω m² in the ab plane and 28.7 along c, with a harmonic mean of 21.2.", "The remaining notes are on the crystal's structure and ground state.", "Another structure of this formula, one built by analogy with a form of Ca₂Cu, in space group Pnma, lies 38 meV per atom below the crystal."]}, "run_times": {"this_property": ["r²SCAN+rVV10 single point with band energies, 4 runs (3 atoms, 400 k-points): from 12 s to 16 s (both of those: bands at 320 k-points) on 4 vCPUs (Intel Xeon), summing to 57 s.", "r²SCAN+rVV10 single point with band energies (3 atoms, 400 k-points, bands at 525 k-points): 11 s on 16 vCPUs (Intel Xeon).", "BoltzTraP2, band interpolation and Boltzmann transport, 3 runs (3 atoms, 3 bands): from 4 s (87 irreducible k-points) to 7 s (525 irreducible k-points) on 4 vCPUs (AMD EPYC), summing to 16 s.", "Together these used 7.8 vCPU-minutes."]}}